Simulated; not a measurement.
{"formula": "Ag2ZrTe3", "space_group": "C2/m", "property": "surface energy and band edges", "of": {"face": "(2 0 -1)", "termination": "Te, with Te at 0.46 Å and Zr at 0.83 Å beneath it as cut"}, "method": {"name": "r²SCAN+rVV10 on a slab, with HSE06 for the band edges that are marked so", "program": "dft", "known_error": "In our tests on ten faces, ionisation energies were on average 0.4 eV off in HSE06 and 0.8 in r²SCAN, and up to 1.1 and 1.7 too low (MgO), and seven faces' affinities 0.3 and 0.4 eV off on average, and up to 0.9 and 1.2; the surface energy is untested."}, "notes": ["The cut breaks 3.8 Zr–Te (3.13 Å) bonds per nm², for the two new faces together.", "The slab is bare and stoichiometric. A learned potential (PET-OMat) chose its cut and starting positions, from which r²SCAN+rVV10 relaxed it, with its middle held. A reconstruction may have been missed.", "The values leave out spin–orbit coupling.", "The remaining notes are on the crystal's structure and ground state.", "r²SCAN+rVV10 puts Cu's and Ag's filled d levels too high, so such a compound's gap is typically 0.6 to 1.1 eV too narrow, and can close."], "values": {"surface_energy_J_per_m2": 0.28, "ionisation_energy_eV": 5.09, "electron_affinity_eV": 4.53, "ionisation_energy_hse06_eV": 5.26, "electron_affinity_hse06_eV": 4.37, "gap_at_face_eV": 0.56, "tensile_surface_stress_averaged_over_directions_N_per_m": 0.5, "outer_atoms_move_out_from_slab_middle_A": {"Te": -0.04}}, "structure": {"cell": {"a": 21.019, "b": 4.216, "c": 7.533, "beta": 92.97}, "sites": [["Ag", "4i", 0.04, 0, 0.1584], ["Ag", "4i", 0.2921, 0, 0.5506], ["Zr", "4i", 0.3536, 0, 0.9367], ["Te", "4i", 0.0962, 0, 0.8311], ["Te", "4i", 0.2429, 0, 0.1981], ["Te", "4i", 0.4217, 0, 0.6268]], "relaxed_in": "r²SCAN+rVV10", "starting_structure": "a calculated one, made by putting other elements into a structure from the Materials Project or the Crystallography Open Database and relaxing it with the learned potential PET-OMat", "slab": {"atoms": 36, "thickness_A": 18.8, "surface_cell": {"a": 4.22, "b": 12.78, "gamma": 80.5}}}, "ground_state": {"method": "r²SCAN+rVV10", "program": "dft", "energy_above_hull_meV_per_atom": 7, "magnetic_order": "none"}, "run_times": {"this_property": ["The learned potential PET-OMat, first guess at the structure, which DFT may not use (12 atoms): 12 s on 4 vCPUs (AMD EPYC).", "The learned potential PET-OMat, screening and relaxations of candidate slabs, 3 runs (at most 128 atoms): from 37 s (1 face) to 3.3 min (15 faces) on 16 vCPUs (Intel Xeon), summing to 4.9 min.", "r²SCAN+rVV10 relaxation in a fixed cell, 6 runs (cell with vacuum): from 21 s (24 atoms, 12 k-points, 4 steps) to 1.8 min (60 atoms, 12 k-points, 5 steps) on 16 vCPUs (AMD EPYC), summing to 4.6 min.", "r²SCAN+rVV10 single point, 11 runs: from 11 s (12 atoms, 126 k-points) to 64 s (60 atoms, 14 k-points, cell with vacuum) on 16 vCPUs, summing to 5.0 min.", "r²SCAN+rVV10 single point (24 atoms, 8 k-points, cell with vacuum): 42 s on 4 vCPUs (Intel Xeon).", "r²SCAN+rVV10 single point with band energies, 3 runs (cell with vacuum): from 60 s (36 atoms, 28 k-points, bands at 26 k-points) to 1.9 min (60 atoms, 14 k-points, bands at 14 k-points) on 16 vCPUs (AMD EPYC), summing to 4.0 min.", "r²SCAN+rVV10 single point with band energies, 2 runs (12 atoms, 64 k-points, bands at 1 k-point): 16 s each on 4 vCPUs (AMD EPYC).", "HSE06 single point with band energies (12 atoms, 64 k-points, bands at 5 k-points): 60 s on 16 vCPUs (AMD EPYC).", "HSE06 single point (12 atoms, 64 k-points): 5.2 min on 16 vCPUs (AMD EPYC).", "HSE06 single point with band energies (12 atoms, 64 k-points, bands at 1 k-point): 74 s on 16 vCPUs (AMD EPYC).", "HSE06 single point, 3 runs (cell with vacuum): from 75 s (24 atoms, 12 k-points) to 1.9 min (36 atoms, 4 k-points) on 16 vCPUs (AMD EPYC), summing to 4.7 min.", "Together these used 8.3 vCPU-hours.", "These runs were for 3 cuts of its faces together."]}}